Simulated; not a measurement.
{"formula": "Ga2S3", "space_group": "Cc", "property": "core-level shift in X-ray photoemission", "of": {"line": "S 2p", "reference": "2H-TaS₂, in space group 194"}, "method": {"name": "r²SCAN without spin–orbit coupling, with a core electron taken out of one atom in a supercell of 40 atoms, and the valence electrons relaxed (ΔSCF). Our own script subtracts the reference crystal's result", "program": "VASP 6.6.1, with our DFT code and pydefect 0.10.1 for a charged supercell's images", "known_error": "In our tests on 31 lines of mostly covalent crystals with a gap and no oxygen or halogen, it missed the measured shifts by 0.3 eV on average, usually too high, and by about 0.9 in diamond, AlN and ZnS, while in ionic oxides most shifts were about 1 eV too high."}, "notes": ["The hole leaves the supercell charged. The screening part includes a correction of +0.39 eV for its periodic images, with the electrons' permittivity of 5.3 to 5.6 that our DFT code gives in r²SCAN.", "Counted from the valence band's top, as the known error's measurements of such crystals are too, a shift tells as much of that top as of the atom's charge. Counted from the Fermi level, as most spectra are, the line would lie higher by up to that top's real distance from the conduction band. The top is r²SCAN's, whose error differs between kinds of state, so a small shift between two crystals with unlike tops may be the functional's.", "The sites of S are numbered as the structure lists them, and a value without a site is the mean over its atoms.", "A positive shift is a higher binding energy than the reference's. The initial-state part is from the level's depth in the ground state, and the screening part is positive where the hole is screened less well than in the reference. Satellites, vibrations and surfaces are left out.", "The level's depth is from the crystal's own cell, and the screening part from two runs of the supercell with the same settings, with the hole and without. There the hole's atom is a species of its own, and the others may have softer PAW files.", "The reference was calculated at its measured structure.", "The remaining notes are on the crystal's structure and ground state.", "The gap in r²SCAN is typically 20 to 30% too narrow, by our tests."], "values": {"binding_energy_from_the_valence_band_top_eV": 161.34, "binding_energy_shift_eV": 0.53, "initial_state_part_eV": -0.21, "screening_part_eV": 0.75, "binding_energy_from_the_valence_band_top_by_site_eV": {"S1": 161.62, "S2": 160.76, "S3": 161.65}, "binding_energy_shift_by_site_eV": {"S1": 0.81, "S2": -0.05, "S3": 0.84}, "initial_state_part_by_site_eV": {"S1": 0.1, "S2": -0.86, "S3": 0.13}, "screening_part_by_site_eV": {"S1": 0.71, "S2": 0.81, "S3": 0.72}, "counted_from": "the valence band's top", "reference_counted_from": "the Fermi level"}, "structure": {"cell": {"a": 11.254, "b": 6.459, "c": 7.059, "beta": 121.07}, "sites": [["Ga", "4a", 0, 0.0663, 0], ["Ga", "4a", 0.159, 0.4024, 0.4902], ["S", "4a", 0.0304, 0.4128, 0.1076], ["S", "4a", 0.202, 0.0894, 0.6343], ["S", "4a", 0.3631, 0.4129, 0.117]], "relaxed_in": "r²SCAN", "starting_structure": "a measured one from the Crystallography Open Database"}, "ground_state": {"method": "r²SCAN", "program": "our DFT code", "energy_above_hull_meV_per_atom": 0, "magnetic_order": "none"}, "run_times": {"this_property": ["Our DFT code, r²SCAN DFPT permittivity and Born charges with their ground state (10 atoms, 100 k-points, 100-point k-mesh for the density and further k-points of its own for the field's response): 34 s on 16 vCPUs (Intel Xeon).", "pydefect, image-charge correction: 2 s on 4 vCPUs (AMD EPYC).", "Its runs, timed or not, include those on its reference."]}}